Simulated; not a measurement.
{"formula": "Na4U3RuN8", "space_group": "R-3m", "property": "Bader charges", "method": {"name": "r²SCAN, with Bader's analysis of the density", "program": "our DFT code", "known_error": "In our tests on over 100 crystals, our DFT code's and VASP's mean charges of an element differed by 0.01 e in the median, and by about 0.3 e at most, in perchlorates, where our DFT code's match a calculation with all the electrons."}, "notes": ["Sites are numbered by element in the order of the structure's list, and are given only where an element's atoms differ by 0.05 e or more.", "A Bader charge is not an oxidation state: in a salt it's usually smaller, and in an alloy it also counts how the atoms share the space.", "Our own script averages the atoms' charges, and gives any maximum of the density on a bond between two like atoms of a non-metal or metalloid to those atoms.", "The values leave out spin–orbit coupling.", "The remaining notes are on the crystal's structure and ground state.", "In our tests against measurement, r²SCAN bound U₂N₃ too strongly, by 0.12 to 0.15 eV per atom, though it had UN's formation energy right.", "The ground state's two gaps alone don't show whether spin–orbit coupling has inverted the bands."], "caution": "The crystal's structure or ground state is in some doubt; see the notes after the results.", "values": {"mean_charges_e": {"Na": 0.85, "U": 2.45, "Ru": 0.92, "N": -1.46}, "charges_of_unlike_sites_e": {"N1": -1.52, "N2": -1.44}, "mean_basin_volumes_Å3": {"Na": 8.6, "U": 15.4, "Ru": 16.4, "N": 15.4}}, "structure": {"cell": {"a": 6.734, "c": 16.805}, "sites": [["Na", "3a", 0, 0, 0], ["Na", "9e", 0.5, 0, 0], ["U", "9d", 0.5, 0, 0.5], ["Ru", "3b", 0, 0, 0.5], ["N", "6c", 0, 0, 0.2304], ["N", "18h", 0.1597, 0.8403, 0.1038]], "relaxed_in": "r²SCAN", "starting_structure": "a calculated one from the Alexandria database"}, "ground_state": {"method": "r²SCAN", "program": "our DFT code", "energy_above_hull_meV_per_atom": 49, "magnetic_order": "none"}, "notes_on_the_results": {"notes": ["The remaining notes are on the crystal's structure and ground state.", "In r²SCAN, a gap as narrow as this crystal's is often half the real one, or less."]}, "run_times": {"this_property": ["Our DFT code, r²SCAN single point with Bader charges (16 atoms, 6×6×6 k-mesh): 64 s on 4 vCPUs (Intel Xeon)."]}}